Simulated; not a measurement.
{"formula": "BaLaAuSeS2", "space_group": "Cmcm", "property": "point defect", "of": {"defect": "F on Se's site"}, "method": {"name": "HSE06 supercell at one k-point, with the atoms held where r²SCAN+rVV10 left them after a search in PBEsol, and corrected for its size", "program": "VASP 6.6.1, with our DFT code for the band gap and the permittivities, and pydefect 0.10.1 for the correction"}, "notes": ["Charges from +1 to −1 were calculated, in a supercell of 60 atoms whose images lie 10.9 Å apart. There, at one mean-value k-point, away from Γ, VASP relaxed twelve defect structures with PBEsol, and then, with r²SCAN+rVV10, the best at each charge that the defect held. A relaxation stops, often at its first step in the second functional, once it is predicted to gain under 4 meV more in the first or 8 meV in the second, and that gain is counted. One that runs out of steps may have up to 50 meV left. The size correction (after Kumagai and Oba) uses a static permittivity of 12.2 to 19.1 by axis.", "Only the nearest neighbours are listed, so longer bonds may be left out.", "The remaining notes are on the crystal's structure and ground state.", "The gap in r²SCAN+rVV10 is typically 20 to 30% too narrow, by our tests."], "caution": "Some of these results are doubtful; see the notes after them.", "structure": {"cell": {"a": 4.231, "b": 13.939, "c": 10.941}, "sites": [["Ba", "4c", 0, 0.2414, 0.25], ["La", "4a", 0, 0, 0], ["Au", "4c", 0, 0.5334, 0.25], ["Se", "4c", 0, 0.9139, 0.25], ["S", "8f", 0, 0.3636, 0.5637]], "relaxed_in": "r²SCAN+rVV10", "starting_structure": "a calculated one from the Open Quantum Materials Database"}, "values": {"host_band_gap_eV": 2.43, "stable_charges": [1, -1], "transition_levels": [{"charges": "+1/-1", "above_valence_band_eV": 1.5, "below_conduction_band_eV": 0.93}]}, "ground_state": {"method": "r²SCAN+rVV10", "program": "our DFT code", "energy_above_hull_meV_per_atom": 44, "magnetic_order": "none"}, "notes_on_the_results": {"notes": ["VASP then ran HSE06 on three of the defect's structures and on the perfect cell, with the atoms held. Those are the states that were stable in r²SCAN or might become so, and the hybrid hasn't tested any other charge. The valence-band top is the perfect cell's highest level, moved by r²SCAN's step from its k-point to the true top, and the gap of 2.4 eV is HSE06's by our DFT code. These values leave out spin–orbit coupling, which narrows the ground state's gap by 0.02 eV.", "As the Fermi level rises through the gap, the defect's charge goes from +1 to −1. (+1/−1) lies 1.50 eV above the valence-band top and 0.93 eV below the conduction-band bottom. It takes more than one electron at once (negative U), and there the charge 0 lies 0.27 eV higher.", "Counting from the valence-band top, the study from r²SCAN+rVV10's energies, in the same gap, has (+1/−1) at 1.35 eV.", "At a charge of +1, it has 1 La at 2.42 Å and 2 Ba at 2.73 Å, where Se had 2 Au at 2.69 Å, 2 La at 2.99 Å and 2 Ba at 3.20 Å (of which 1 La is now 3.89 Å away and 2 Au are now 3.39 Å away), and lies 0.8 Å off the site. At a charge of −1, it has 1 La at 2.43 Å and 2 Ba at 2.55 to 2.57 Å, where Se had 2 Au at 2.69 Å, 2 La at 2.99 Å and 2 Ba at 3.20 Å (of which 1 La is now 4.69 Å away and 2 Au are now 3.19 Å away), and lies 1.5 Å off the site, and one Au atom has moved 1.0 Å towards the defect's site.", "Much of the conduction-band bottom lies on La, whose 4f levels r²SCAN+rVV10 misplaces, so the defect's levels are less sure than usual.", "HSE06 often makes so wide a gap too narrow, by a few tenths of an eV or, in the widest, by over 2 eV, so levels may lie further from one edge or both than is given, and one just inside the true gap may be missed."], "on_the_method": {"known_error": "Twenty donors' levels were 0.13 eV from measured ones on average, but the eight deeper than 0.1 eV were 0.3 off and the worst 1.2."}}, "run_times": {"this_property": ["Our DFT code, r²SCAN single point, 2 runs (12 atoms): 14 s (48 k-points) and 22 s (144 k-points) on 4 vCPUs (AMD EPYC).", "Our DFT code, r²SCAN single point with band energies (12 atoms, 48 k-points, bands at 52 k-points): 9 s on 16 vCPUs (AMD EPYC).", "Our DFT code, r²SCAN single point with band energies, 2 runs (12 atoms, 48 k-points, bands at 8 k-points): 10 to 19 s each on 4 vCPUs (AMD EPYC).", "Our DFT code, HSE06 single point with band energies (12 atoms, 48 k-points, bands at 2 k-points): 3.4 min on 16 vCPUs (AMD EPYC).", "Our DFT code, r²SCAN single point with band energies (12 atoms, 81 k-points, bands at 4 k-points): 12 s on 4 vCPUs (AMD EPYC).", "Our DFT code, r²SCAN DFPT Γ-point phonons, permittivity and Born charges with their ground state (12 atoms, 81 k-points, further k-points of its own for the field's response): 57 s on 16 vCPUs (AMD EPYC).", "pydefect, finite-size charge corrections, 13 runs: 2 to 3 s each on 4 vCPUs, summing to 30 s.", "Its runs, timed or not, include those on the perfect crystal, and the semilocal search for the defect's structures."]}}